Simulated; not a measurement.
{"formula": "FeCu2Al3", "space_group": "P4/mmm", "property": "a calculation that gave no result", "of": {"calculation": "a metal's optical spectrum", "settings": {"wavelength": 633, "thickness": 10, "windows": true}}, "method": {"name": "a metal's optical spectrum, for the crystal as relaxed in r²SCAN", "program": "dft"}, "notes": ["The remaining notes are on the crystal's structure and ground state.", "r²SCAN puts the magnetic metals Cr, Fe and Co too low in energy beside many of their compounds, so one that has been made can seem unstable, most of all where that element is among its competing phases."], "caution": "The crystal's structure or ground state is in some doubt; see the notes after the results.", "structure": {"cell": {"a": 2.916, "c": 8.788}, "sites": [["Fe", "1a", 0, 0, 0], ["Cu", "2g", 0, 0, 0.3265], ["Al", "1d", 0.5, 0.5, 0.5], ["Al", "2h", 0.5, 0.5, 0.151]], "relaxed_in": "r²SCAN", "starting_structure": "a guess, made by putting other elements into another crystal's structure, and relaxing or resizing it with learned potentials"}, "ground_state": {"method": "r²SCAN", "program": "dft", "energy_above_hull_meV_per_atom": 5, "magnetic_order": "antiferromagnetic"}, "notes_on_the_results": {"notes": ["The electrons settled in another state when the spectrum was calculated.", "The remaining notes are on the crystal's structure and ground state.", "DFT often gives a metal weak moments that the real one lacks, so this one's may not be real."]}, "run_times": {"this_calculation": ["r²SCAN single point with independent-particle optics (12 atoms, 576 k-points, 58 empty bands, k·p interpolation between the k-points, spin-polarised): 8.4 min on 16 vCPUs (AMD EPYC)."]}}